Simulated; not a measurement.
{"formula": "CePaTi2O8", "space_group": "I-4", "property": "relaxed structure and formation energy", "method": {"name": "r²SCAN", "program": "dft", "known_error": "On compounds of Pa to Cm in our tests, with or without rVV10, it missed over 50 measured formation enthalpies by 0.07 to 0.08 eV per atom and 147 volumes by 2.2% on average. Its competing phases and elements may have used any of our builds. Put on one zero, their energies agreed within 0.13 meV per atom in nine of ten, but about one magnetic run in fifty ended in another state."}, "notes": ["A learned potential took the relaxation's first steps, and DFT finished it. No distortion of lower symmetry was looked for, except any that an order of spins or orbitals brings, so the crystal may be unstable against one.", "The values with spin–orbit coupling rest on a further run, with no atom moved and the spins started along c. All the others leave it out. With Pa to Cm we haven't tested the coupling's effect on the formation energy against measurement, and it can differ much between functionals and between programs.", "The hull is built from a list of measured and predicted phases of these elements, in the same method. Most of those were relaxed by a learned potential and then loosely by DFT, which in a few left the potential's cell as it was.", "In our tests the cohesive energies of 22 transition metals missed by 0.4 eV per atom on average, and a compound carries its elements' errors in proportion.", "In our tests the cohesive energies of Th to Cm missed by up to 1 eV per atom.", "A label such as Ti1 counts that element's sites, in the structure's order.", "Our list of phases has no other structure of this formula, so none was compared.", "Few compounds of Pa have been made, so a missing competing phase is likelier than usual.", "r²SCAN leaves the 4f electron of trivalent Ce at the Fermi level, which can make an insulator a metal. A partly filled 4f shell has several states in r²SCAN, and a calculation can end in one that is up to 0.1 eV per atom above the lowest.", "Protactinium has no stable isotope, so this crystal is radioactive.", "Its two gaps alone don't show whether spin–orbit coupling has inverted the bands.", "Beside the open 4f shell of trivalent Ce, Eu or Yb, the gap in r²SCAN usually opens at the 4f levels, and was 4 to 8 times too narrow in our tests on five oxides.", "r²SCAN can choose the wrong magnetic order, or give one to a crystal that really has none.", "The moment on Ce is the spin alone, without the orbital moment, which opposes the spin and is usually larger."], "caution": "Some of these results are doubtful; see the notes after them.", "values": {"formation_energy_eV_per_atom": -3.594, "energy_above_hull_meV_per_atom": 53, "cohesive_energy_eV_per_atom": 7.13, "band_gap_eV": 0.06, "gap_is_direct": false, "least_direct_gap_eV": 0.14, "density_g_per_cm3": 6.57, "volume_Å3_per_atom": 12.53, "magnetic_order": "ferromagnetic", "kind_of_order_is_decided_in_this_method": false, "net_moment_μB_per_formula_unit": 1.0, "formation_energy_with_spin_orbit_eV_per_atom": -3.603, "band_gap_with_spin_orbit_eV": 0.06, "dimensions_of_bonding": 3, "is_polar": false, "nearest_neighbours_Å": {"Ti–O": 1.84, "Pa–O": 2.27, "Ce–O": 2.4}, "neighbours": {"Ce": "8 O (4 at 2.40 and 4 at 2.47 Å) [CeO₈ triangular dodecahedron]", "Pa": "8 O (4 at 2.27 and 4 at 2.35 Å) [PaO₈ triangular dodecahedron]", "Ti1": "4 O at 1.84 Å [TiO₄ tetrahedron, angles 107 to 115°]", "Ti2": "4 O at 1.84 Å [TiO₄ tetrahedron, angles 103 to 123°]", "O1": "1 Ti at 1.84 Å, 1 Pa at 2.35 Å and 1 Ce at 2.40 Å", "O2": "1 Ti at 1.84 Å, 1 Pa at 2.27 Å and 1 Ce at 2.47 Å"}, "shortest_distances_of_other_pairs_Å": {"Ce–Ti": 3.66, "Pa–Ti": 3.66, "Ce–Pa": 3.81, "Ti–Ti": 3.81}, "lowest_mixture_of_other_formulas": [{"formula": "TiO2", "space_group": "I4_1/amd", "share_of_atoms": 0.5, "formation_energy_eV_per_atom": -3.326, "structure_is_from": "the Materials Project"}, {"formula": "CePaO4", "space_group": "R-3m", "share_of_atoms": 0.5, "formation_energy_eV_per_atom": -3.968, "structure_is_from": "Alexandria"}], "energy_above_that_mixture_meV_per_atom": 53}, "structure": {"cell": {"a": 5.183, "c": 11.198}, "sites": [["Ce", "2a", 0, 0, 0], ["Pa", "2c", 0, 0.5, 0.25], ["Ti", "2b", 0, 0, 0.5], ["Ti", "2d", 0, 0.5, 0.75], ["O", "8g", 0.1574, 0.2545, 0.4111], ["O", "8g", 0.1761, 0.7584, 0.8287]], "relaxed_in": "r²SCAN", "before_relaxation": {"source": "a calculated one from the Alexandria database", "space_group": "I-4", "cell": {"a": 5.212, "c": 11.237}, "sites": [["Ce", "2a", 0, 0, 0], ["Pa", "2c", 0, 0.5, 0.25], ["Ti", "2b", 0, 0, 0.5], ["Ti", "2d", 0, 0.5, 0.75], ["O", "8g", 0.1605, 0.2562, 0.4122], ["O", "8g", 0.1756, 0.7593, 0.8298]]}}, "notes_on_the_results": {"notes": ["Through its 8 O, Ce shares edges with 4 Pa, and corners with 8 Ti. Through its 8 O, Pa shares edges with 4 Ce, and corners with 8 Ti. Through its 4 O, each Ti shares corners with 4 Ce and 4 Pa.", "The formation energy is relative to fcc Ce, tetragonal Pa, ω-Ti (lower in r²SCAN than its usual form) and O₂ molecules.", "The TiO₂ in the mixture lies 14 meV per atom below its usual form, which is in space group P4_2/mnm (COD 9001681).", "The magnetic order is undecided, since the lowest states are too close to rank with confidence.", "The band gap is indirect, from the zone-boundary point k = (0, 0, 1) to the zone-boundary point k = (0.5, 0.5, 0.5). Both edges of the gap belong to the majority spin. The least direct gap within one spin lies at the zone-boundary point k = (0.5, 0.5, 0.5). Here k is in the reciprocal axes of the conventional cell."]}, "run_times": {"relaxation_and_ground_state": ["The learned potential PET-MAD, first guess at the structure, which DFT may not use (12 atoms): 10 s on 4 vCPUs (Intel Xeon).", "r²SCAN single point, 12 runs (12 atoms): from 13 s (200 k-points, light settings) to 40 s (128 k-points, spin-polarised, light settings) on 4 vCPUs, summing to 5.2 min.", "r²SCAN single point, 7 runs (spin-polarised): from 48 s (24 atoms, 100 k-points, light settings) to 3.8 min (24 atoms, 300 k-points) on 16 vCPUs (Intel Xeon), summing to 11 min.", "r²SCAN relaxation (12 atoms, 245 k-points, spin-polarised, 5 steps): 11 s on 16 vCPUs (AMD EPYC).", "r²SCAN single point with band energies, 2 runs (12 atoms, 600 k-points, spin-polarised): 10 s (bands at 7 k-points) and 38 s (bands at 233 k-points) on 16 vCPUs.", "r²SCAN single point with band energies (12 atoms, 200 k-points, bands at 17 k-points, spin-polarised): 47 s on 4 vCPUs (Intel Xeon).", "r²SCAN+SOC single point with band energies, 2 runs (12 atoms, 200 k-points): 50 s (with a search for the band edges over many further k-points) and 1.8 min (bands at 17 k-points) on 16 vCPUs (Intel Xeon).", "Together these used 4.4 vCPU-hours."]}}